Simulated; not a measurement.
{"title": "Co-reactant's ligand exchange, on α-cristobalite SiO₂(101) with 4.9 single silanols per nm²: first Fe(iPr-amd)₂ binds at O–H and loses iPr-amd as HiPr-amd; and in this step H₂S replaces the grafted group's iPr-amd with SH, releasing HiPr-amd", "sort": "co-reactant's ligand exchange", "process": "Steps of this sort occur in a co-reactant's half-cycle of atomic layer deposition. These molecules and this surface are one of many combinations that were calculated for comparison, and need not be a working process.", "equation": "O–Fe(iPr-amd)* + H₂S → O–Fe(SH)* + HiPr-amd", "notation": "A star marks what is bound to the surface. The atoms before a grafted atom count the surface's hydrogens that its ligands have taken, and it may be bonded to more. iPr-amd is N,N'-diisopropylacetamidinato.", "surface": "α-cristobalite SiO₂(101) with 4.9 single silanols per nm², carrying the product of O–H* + Fe(iPr-amd)₂ → O–Fe(iPr-amd)* + HiPr-amd. Its Fe atom is bonded to one O and one OH of the face's own", "molecules": ["Fe(iPr-amd)₂, bis(N,N'-diisopropylacetamidinato)iron", "H₂S, hydrogen sulfide", "HiPr-amd, N,N'-diisopropylacetamidine"], "series": [{"series": "on α-cristobalite SiO₂(101) with 4.9 single silanols per nm²: first M(iPr-amd)₂ binds at O–H and loses iPr-amd as HiPr-amd; and in this step H₂S replaces the grafted group's iPr-amd with SH, releasing HiPr-amd", "what_changes": "the central atom M", "here": "Fe"}, {"series": "on α-cristobalite SiO₂(101) with 4.9 single silanols per nm²: first FeL₂ binds at O–H and loses L as HL; and in this step H₂S replaces the grafted group's L with SH, releasing HL", "what_changes": "the ligand L", "here": "iPr-amd"}, {"series": "on α-cristobalite SiO₂(101) with 4.9 single silanols per nm²: first Fe(iPr-amd)₂ binds at O–H and loses iPr-amd as HiPr-amd; and in this step HY replaces the grafted group's iPr-amd with Y, releasing HiPr-amd", "what_changes": "the molecule HY", "here": "H₂S"}], "method": {"slab": "The slab was cut from the bulk crystal, with two sheets of tetrahedra. Its lowest layers are held at the bulk's places, and their cut bonds are capped with H. Its top was annealed with the learned potential PET-MAD-S 1.6, and r²SCAN+rVV10 then chose among several forms. The cell has r²SCAN+rVV10's own lattice constants. For this record DFT relaxed all but the 40 held atoms of the slab's 139 (FeSi₃₂C₈H₃₂N₂O₆₄), in a periodic cell of 12.86 by 12.86 Å at 99° (1.63 nm²) that is 27.5 Å high.", "dft": "Plane-wave PAW DFT in our DFT code, with a cutoff of 540 eV (around which the plane waves fade out), the Γ point alone, Gaussian smearing of 0.01 eV and a dipole correction. Each gas is one molecule in a box, at the same cutoff. Structures were converged on r²SCAN+rVV10's own forces, to 0.03 eV/Å unless a doubt says otherwise, by our optimiser, in which a learned potential only chooses the next point. Each energy is then a single point with a search for lower electronic states, magnetic ones included. The values in HSE06-D3(BJ), rev-vdW-DF2, RPBE and ωB97M-V are such single points on r²SCAN+rVV10's structures, and not those methods' own minima or saddles. RPBE has no dispersion term, so can put a state that dispersion binds, as it does a large adsorbed molecule, far too high.", "search": "Paths were searched with the potential PET-MAD (PET-MAD-S 1.6, learned from r²SCAN without spin), with D3(BJ) added. From 6 choices of reacting atoms it relaxed 250 poses with the bonds half made, tried to climb from 33 of them to saddles, and drove the bonds from 20 other starts, and found 24 paths, repeats included. The choices were of these sorts: at the grafted Fe, with the molecule's hydrogen going straight to the iPr-amd; at the grafted Fe, with the molecule's proton passed on by an OH bonded to one Si; at the grafted Fe, with the molecule's proton passed on by an OH bonded to one Fe and one Si. A second learned potential made 172 further searches for saddles and relaxed 200 poses of the adsorbed gas. The path that is given began as the second potential's proposal. 5 of the lowest paths were then tried in DFT. The record gives one that runs downhill from the gas if there is one, and otherwise the lowest, preferring those without side reactions. Each saddle has a negative curvature in DFT, and was followed down on both sides. A lower path, or another reaction altogether, may exist. Any barrier between the gas and the path's start wasn't searched for in DFT.", "zero_point_terms": "They are harmonic, from the vibrations of 14 atoms at and around the reacting bonds, with all the others held. Each is for r²SCAN+rVV10's own states, and needn't suit a method whose value is between others. None is given for a value whose free molecule isn't wholly among those atoms."}, "known_errors": ["This sort of step missed our check against measurements. Against 4 measured apparent activation energies, of silanes with silica's OH and of water with Al–CH₃, with zero-point terms added, r²SCAN+rVV10 was off by 0.27 eV on average (31% of their mean size), and too low in 2. On the same structures the error was 0.26 eV (30%) in HSE06-D3(BJ), 0.28 eV (33%) in rev-vdW-DF2, 0.48 eV (56%) in RPBE. Of 5 differences over 0.3 eV between those cases, r²SCAN+rVV10 had the right sign in 3, and was off by 0.45 eV (55%) on average. One reference was measured in supercritical CO₂, and one is our slope through two measured rates. No barrier of a metal precursor, or on a nitride, was checked. As a rough test of energies, one molecule's ligand exchanges in r²SCAN+rVV10 released this share of a whole cycle's measured heat, which includes the film's condensation: 72% for Al₂O₃.", "In 97 random steps of this kind, searched with one potential, a second search with twice the tries found a path more than 0.1 eV lower, or one with no barrier, in 16, where barriers averaged 0.9 eV. Three slower ones hadn't ended, and neither search can find a mechanism that wasn't among its routes.", "On our structures, mostly of non-metals, VASP's single points repeated 133 of r²SCAN+rVV10's barriers to 0.008 eV on average (1% of their mean size), and 159 reaction energies to 0.012 eV (1%). A finer k-mesh moved such values by under 0.01 eV on average (under 1%), and by 0.17 eV at most.", "Energies are electronic ones, extrapolated to no smearing, with no zero-point, thermal or entropy terms and no spin–orbit coupling. They hold for this slab and coverage, and the slab's size wasn't varied for this case."], "reacting_bonds": {"site_and_mechanism": "at the grafted Fe, with the molecule's hydrogen going straight to the iPr-amd", "bonds_to_form": ["H141–N119", "Fe112–S140"], "bonds_to_break": ["S140–H141"], "bonds_free_to_break_or_stay": ["Fe112–N116", "Fe112–N119"]}, "outcome": "One saddle was found on the path. The path's largest rise is from the path's end to the products apart.", "values": [{"quantity": "barrier", "definition": "The energy of the saddle less that of the adsorbed complex. The path itself starts 0.07 eV above the latter, and no barrier between those two was calculated.", "eV": {"r²SCAN+rVV10": 0.24, "HSE06-D3(BJ)": 0.23, "rev-vdW-DF2": 0.26, "RPBE": 0.23, "ωB97M-V": 0.27}, "agreement": "The slab's 4 methods with dispersion span 0.04 eV, or 17% of r²SCAN+rVV10's value.", "zero_point_term_to_add_eV": {"r²SCAN+rVV10": -0.05}}, {"quantity": "saddle's energy from the gas", "definition": "The energy of the saddle less that of the reactants apart. It's negative where the saddle lies below the gas's level.", "eV": {"r²SCAN+rVV10": -0.41, "HSE06-D3(BJ)": -0.4, "rev-vdW-DF2": -0.33, "RPBE": 0.04, "ωB97M-V": -0.28}, "agreement": "The slab's 4 methods with dispersion agree on the sign, and span 0.13 eV, or 32% of r²SCAN+rVV10's value. RPBE, without dispersion, has the opposite sign to r²SCAN+rVV10.", "zero_point_term_to_add_eV": {"r²SCAN+rVV10": 0.02}}, {"quantity": "reverse barrier", "definition": "The energy of the saddle less that of the path's end.", "eV": {"r²SCAN+rVV10": 1.2, "HSE06-D3(BJ)": 1.23, "rev-vdW-DF2": 1.18, "RPBE": 1.13, "ωB97M-V": 1.25}, "agreement": "The slab's 4 methods with dispersion span 0.07 eV, or 6% of r²SCAN+rVV10's value.", "zero_point_term_to_add_eV": {"r²SCAN+rVV10": -0.16}}, {"quantity": "largest rise", "definition": "Each method's own largest rise from one state to a later one, between the reactants and the products, among the states that it calculated. In r²SCAN+rVV10 it's from the path's end to the products apart.", "eV": {"r²SCAN+rVV10": 1.88, "HSE06-D3(BJ)": 1.91, "rev-vdW-DF2": 1.74, "RPBE": 0.48, "ωB97M-V": 1.91}, "agreement": "The slab's 4 methods with dispersion span 0.17 eV, or 9% of r²SCAN+rVV10's value."}, {"quantity": "adsorption energy", "definition": "The energy of the adsorbed complex less that of the reactants apart. It's negative where the gas binds, before it reacts. Only places near the reacting sites were searched.", "eV": {"r²SCAN+rVV10": -0.65, "HSE06-D3(BJ)": -0.63, "rev-vdW-DF2": -0.6, "RPBE": -0.19, "ωB97M-V": -0.55}, "agreement": "The slab's 4 methods with dispersion agree on the sign, and span 0.10 eV, or 15% of r²SCAN+rVV10's value. RPBE, without dispersion, has the same sign as r²SCAN+rVV10.", "zero_point_term_to_add_eV": {"r²SCAN+rVV10": 0.07}}, {"quantity": "reaction energy", "definition": "The energy of the products apart less that of the reactants apart. It's negative where the step releases energy. The surface after was relaxed from this path's end, and may not be in its lowest form.", "eV": {"r²SCAN+rVV10": 0.27, "HSE06-D3(BJ)": 0.29, "rev-vdW-DF2": 0.23, "RPBE": -0.6, "ωB97M-V": 0.38}, "agreement": "The slab's 4 methods with dispersion agree on the sign, and span 0.15 eV, or 56% of r²SCAN+rVV10's value. RPBE, without dispersion, has the opposite sign to r²SCAN+rVV10."}, {"quantity": "reaction energy to the lowest product found", "definition": "The same equation's energy, to the lowest product of a separate search over sites and conformers, which a learned potential proposed and DFT relaxed. No path to that product was calculated. This case's series take this value. Its route or site, before it relaxed: at the grafted Fe, with the molecule's proton passed on by an OH bonded to one Si. In it O105 is bonded to H141, Si82 and Fe112; Fe112 is bonded to O98, O105 and S140; S140 is bonded to H142 and Fe112; H141 is bonded to O105.", "eV": {"r²SCAN+rVV10": 0.15, "HSE06-D3(BJ)": 0.15, "rev-vdW-DF2": 0.12, "RPBE": -0.71, "ωB97M-V": 0.26}, "agreement": "The slab's 4 methods with dispersion agree on the sign, and span 0.14 eV, or 93% of r²SCAN+rVV10's value. RPBE, without dispersion, has the opposite sign to r²SCAN+rVV10."}, {"quantity": "reaction energy before anything leaves", "definition": "The energy of the path's end less that of the reactants apart.", "eV": {"r²SCAN+rVV10": -1.61, "HSE06-D3(BJ)": -1.63, "rev-vdW-DF2": -1.51, "RPBE": -1.08, "ωB97M-V": -1.53}, "agreement": "The slab's 4 methods with dispersion agree on the sign, and span 0.12 eV, or 7% of r²SCAN+rVV10's value. RPBE, without dispersion, has the same sign as r²SCAN+rVV10.", "zero_point_term_to_add_eV": {"r²SCAN+rVV10": 0.18}}, {"quantity": "desorption energy of what leaves", "definition": "The energy of the products apart less that of the path's end. It includes the surface's relaxation afterwards, and no barrier to it was searched for.", "eV": {"r²SCAN+rVV10": 1.88, "HSE06-D3(BJ)": 1.91, "rev-vdW-DF2": 1.74, "RPBE": 0.48, "ωB97M-V": 1.91}, "agreement": "The slab's 4 methods with dispersion agree on the sign, and span 0.17 eV, or 9% of r²SCAN+rVV10's value. RPBE, without dispersion, has the same sign as r²SCAN+rVV10."}], "rate_constants": {"about": "log₁₀ of rates in s⁻¹ over one saddle at one site, by harmonic transition-state theory. Each takes its method's energies, and r²SCAN+rVV10's quantum vibrations of the atoms that the zero-point terms cover, with those under 50 cm⁻¹ raised to that. The spread is that of the methods with dispersion. It isn't the whole error, since tunnelling, other paths, anharmonic motion and the other atoms' entropy are left out. None is given where a barrier is too low for the theory, or from a molecule that the method binds by under 3kT. They haven't been checked against measurements, and aren't rates of growth or etching.", "tables": [{"of": "From the gas over the saddle. It's for a free site and an ideal gas at 1 Torr, and holds while adsorbed molecules mostly desorb again. None is given where they would mostly fill the site. The products lie above this saddle, so the whole step can be far slower.", "rates": [{"celsius": 200, "log10_per_second": {"r²SCAN+rVV10": null, "HSE06-D3(BJ)": null, "rev-vdW-DF2": null, "RPBE": 1.4, "ωB97M-V": 4.8}}, {"celsius": 300, "log10_per_second": {"r²SCAN+rVV10": null, "HSE06-D3(BJ)": null, "rev-vdW-DF2": 4.8, "RPBE": 1.6, "ωB97M-V": 4.4}}, {"celsius": 400, "log10_per_second": {"r²SCAN+rVV10": null, "HSE06-D3(BJ)": null, "rev-vdW-DF2": 4.5, "RPBE": 1.7, "ωB97M-V": 4.1}}]}, {"of": "From the adsorbed complex over the saddle. The molecule can desorb instead, so this doesn't rank gases by how readily they react. The products lie above this saddle, so the whole step can be far slower.", "rates": [{"celsius": 100, "log10_per_second": {"r²SCAN+rVV10": 9.7, "HSE06-D3(BJ)": 9.8, "rev-vdW-DF2": 9.4, "RPBE": 9.8, "ωB97M-V": 9.2}, "spread_in_decades": 0.6}, {"celsius": 200, "log10_per_second": {"r²SCAN+rVV10": 10.3, "HSE06-D3(BJ)": 10.4, "rev-vdW-DF2": 10.0, "RPBE": 10.3, "ωB97M-V": 9.9}, "spread_in_decades": 0.5}, {"celsius": 300, "log10_per_second": {"r²SCAN+rVV10": 10.6, "HSE06-D3(BJ)": 10.7, "rev-vdW-DF2": 10.4, "RPBE": null, "ωB97M-V": 10.3}, "spread_in_decades": 0.4}, {"celsius": 400, "log10_per_second": {"r²SCAN+rVV10": 10.9, "HSE06-D3(BJ)": 10.9, "rev-vdW-DF2": 10.7, "RPBE": null, "ωB97M-V": 10.6}, "spread_in_decades": 0.3}]}, {"of": "Backwards from the path's end over the saddle. The molecule can desorb instead, so this doesn't rank gases by how readily they react.", "rates": [{"celsius": 100, "log10_per_second": {"r²SCAN+rVV10": -1.1, "HSE06-D3(BJ)": -1.5, "rev-vdW-DF2": -0.8, "RPBE": -0.1, "ωB97M-V": -1.7}, "spread_in_decades": 0.9}, {"celsius": 200, "log10_per_second": {"r²SCAN+rVV10": 2.0, "HSE06-D3(BJ)": 1.6, "rev-vdW-DF2": 2.2, "RPBE": 2.7, "ωB97M-V": 1.5}, "spread_in_decades": 0.7}, {"celsius": 300, "log10_per_second": {"r²SCAN+rVV10": 4.0, "HSE06-D3(BJ)": 3.7, "rev-vdW-DF2": 4.1, "RPBE": 4.6, "ωB97M-V": 3.5}, "spread_in_decades": 0.6}, {"celsius": 400, "log10_per_second": {"r²SCAN+rVV10": 5.4, "HSE06-D3(BJ)": 5.1, "rev-vdW-DF2": 5.5, "RPBE": 5.9, "ωB97M-V": 5.0}, "spread_in_decades": 0.5}]}]}, "states": {"about": "All of these are r²SCAN+rVV10's, unless a key names another method. An atom's number is its place in the cell, and a bonded neighbour is any atom within about 1.3 times the sum of the covalent radii, which at a saddle can be a mere contact. Energies count from the surface before the step, with any arriving gas far away. An imaginary wavenumber is from DFT's curvature along a direction that the optimiser's model gave, so its size is a lower limit. Stiff vibrations are the harmonic ones above 1300 cm⁻¹, of the atoms around the reacting bonds alone. Atoms' moments are Hirshfeld's. A slab's gap and edges are those of the whole thin slab at its k-points, surface states and underside included, so they aren't the material's own. Where a molecule has no bound empty level, its LUMO is a state of its box. The dipole is the whole cell's, and is positive where its positive end is on top.", "in_order": [{"state": "the surface before the step", "is": "a minimum", "lengths_Å": {"Fe112–N116": 2.13, "Fe112–N119": 2.01}, "stiff_vibrations_per_cm": [1306, 1323, 1364, 1468, 1479, 2958, 3026, 3721], "bonded_neighbours_Å": {"Fe112": "O98 1.85, O104 2.26, N119 2.01, N116 2.13", "N116": "C117 1.34, C114 1.47, Fe112 2.13", "N119": "C117 1.33, C120 1.45, Fe112 2.01"}, "bader_charges_e": {"Fe112": 1.35, "N116": -1.3, "N119": -1.32}, "moments_muB": {"cell": 4.0, "Fe112": 3.58, "O98": 0.13}, "gap_eV": {"r²SCAN+rVV10": 1.52, "HSE06-D3(BJ)": 3.97}, "band_edges_from_the_vacuum_eV": {"r²SCAN+rVV10": {"highest_filled": -3.65, "lowest_empty": -2.14}, "HSE06-D3(BJ)": {"highest_filled": -5.05, "lowest_empty": -1.09}}, "dipole_e_Å": 0.49}, {"state": "the arriving gas", "is": "a molecule of H₂S", "lengths_Å": {"S140–H141": 1.34}, "stiff_vibrations_per_cm": [2703, 2716], "bonded_neighbours_Å": {"S140": "H142 1.34, H141 1.34", "H141": "S140 1.34"}, "bader_charges_e": {"S140": 0.05, "H141": -0.03}, "homo_lumo_gap_eV": {"r²SCAN+rVV10": 6.17, "HSE06-D3(BJ)": 6.44}}, {"state": "the adsorbed complex", "is": "a minimum off the path, the lowest that was found with the gas whole, which may lie at another site", "energy_eV": -0.65, "lengths_Å": {"S140–H141": 1.34, "S140–Fe112": 2.45, "H142–O97": 2.12}, "bonded_neighbours_Å": {"O97": "H101 0.97, Si73 1.65", "Fe112": "O98 1.86, N116 2.07, N119 2.13, S140 2.45", "S140": "H141 1.34, H142 1.36, Fe112 2.45", "H141": "S140 1.34", "H142": "S140 1.36"}, "bader_charges_e": {"O97": -1.46, "Fe112": 1.35, "S140": -0.05, "H141": 0.03, "H142": 0.07, "sum over the atoms from the gas": 0.05}, "moments_muB": {"cell": 4.0, "Fe112": 3.56, "O98": 0.14}, "gap_eV": {"r²SCAN+rVV10": 1.76, "HSE06-D3(BJ)": 3.85}, "dipole_e_Å": 0.48}, {"state": "the path's start", "is": "a minimum", "energy_eV": -0.58, "lengths_Å": {"H141–N119": 3.45, "Fe112–S140": 2.43, "S140–H141": 1.34, "Fe112–N116": 2.07, "Fe112–N119": 2.13}}, {"state": "the saddle", "is": "a saddle", "energy_eV": -0.41, "lengths_Å": {"H141–N119": 1.69, "Fe112–S140": 2.54, "S140–H141": 1.43, "Fe112–N116": 2.06, "Fe112–N119": 2.26}, "angles_deg": {"S140–H141–N119": 153, "Fe112–N119–H141": 67, "H141–S140–Fe112": 61, "N116–Fe112–S140": 103, "N119–Fe112–S140": 78}, "imaginary_wavenumber_per_cm": 148, "bonded_neighbours_Å": {"Fe112": "O98 1.85, N116 2.06, N119 2.26, S140 2.54", "N116": "C117 1.34, C114 1.47, Fe112 2.06", "N119": "C117 1.32, C120 1.46, Fe112 2.26", "S140": "H142 1.34, H141 1.43, Fe112 2.54", "H141": "S140 1.43"}, "bader_charges_e": {"Fe112": 1.35, "N116": -1.29, "N119": -1.28, "S140": -0.22, "H141": 0.22}, "moments_muB": {"cell": 4.0, "Fe112": 3.55, "O98": 0.13}, "gap_eV": {"r²SCAN+rVV10": 1.48, "HSE06-D3(BJ)": 3.94}, "dipole_e_Å": 0.58}, {"state": "the path's end", "is": "a minimum", "energy_eV": -1.61, "lengths_Å": {"H141–N119": 1.02, "Fe112–S140": 2.3, "S140–H141": 2.61, "Fe112–N116": 2.03, "Fe112–N119": 2.97}, "bonded_neighbours_Å": {"Fe112": "O98 1.91, O104 2.20, N116 2.03, S140 2.30", "N116": "C117 1.31, C114 1.47, Fe112 2.03", "N119": "H141 1.02, C117 1.35, C120 1.47", "S140": "H142 1.35, Fe112 2.30", "H141": "N119 1.02"}, "bader_charges_e": {"Fe112": 1.29, "N116": -1.29, "N119": -1.23, "S140": -0.54, "H141": 0.41}, "moments_muB": {"cell": 4.0, "Fe112": 3.54, "S140": 0.12, "O98": 0.11}, "gap_eV": {"r²SCAN+rVV10": 1.32, "HSE06-D3(BJ)": 3.97}, "dipole_e_Å": 0.67}, {"state": "the surface after the step", "is": "a minimum", "lengths_Å": {"Fe112–S140": 2.23}, "stiff_vibrations_per_cm": [2660, 3714], "bonded_neighbours_Å": {"Fe112": "O98 1.85, O104 2.08, S140 2.23", "S140": "H142 1.35, Fe112 2.23"}, "bader_charges_e": {"Fe112": 1.23, "S140": -0.49}, "moments_muB": {"cell": 4.0, "Fe112": 3.57, "O98": 0.15, "S140": 0.15}, "gap_eV": {"r²SCAN+rVV10": 1.86, "HSE06-D3(BJ)": 4.31}, "band_edges_from_the_vacuum_eV": {"r²SCAN+rVV10": {"highest_filled": -5.5, "lowest_empty": -3.65}, "HSE06-D3(BJ)": {"highest_filled": -6.86, "lowest_empty": -2.54}}, "dipole_e_Å": -0.11}, {"state": "the leaving gas", "is": "a molecule of C₈H₁₈N₂", "lengths_Å": {"H141–N119": 1.01}, "stiff_vibrations_per_cm": [1349, 1365, 1512, 1670, 2944, 3057, 3606], "bonded_neighbours_Å": {"N116": "C117 1.28, C114 1.45", "N119": "H141 1.01, C117 1.37, C120 1.46", "H141": "N119 1.01"}, "bader_charges_e": {"N116": -1.26, "N119": -1.21, "H141": 0.38}, "homo_lumo_gap_eV": {"r²SCAN+rVV10": 4.92, "HSE06-D3(BJ)": 5.2}}]}, "structures": {"about": "Positions in Å of the reacting groups and the atoms that hold them, with the vacuum along +z. The slab is periodic in its plane, so two bonded atoms may be printed a cell apart. The minima and saddles are r²SCAN+rVV10's.", "the path's start": "O98 1.37 11.35 13.78; O104 4.69 11.56 14.19; Fe112 2.50 11.64 15.23; C113 4.60 14.84 15.29; C114 3.74 14.49 16.49; C115 4.61 13.95 17.62; N116 2.72 13.50 16.11; C117 1.65 13.30 16.94; C118 1.17 14.36 17.88; N119 1.09 12.14 16.75; C120 -0.24 11.79 17.20; C121 -1.28 12.45 16.30; C122 -0.39 10.27 17.17; H123 5.28 15.67 15.54; H124 5.22 13.99 15.01; H125 4.00 15.14 14.44; H126 3.24 15.41 16.83; H127 4.02 13.68 18.50; H128 5.13 13.05 17.28; H129 5.36 14.68 17.93; H130 0.91 15.26 17.32; H131 0.29 14.03 18.44; H132 1.95 14.63 18.60; H133 -0.40 12.12 18.24; H134 -2.30 12.16 16.58; H135 -1.10 12.15 15.27; H136 -1.21 13.54 16.37; H137 -0.24 9.91 16.15; H138 0.35 9.79 17.81; H139 -1.38 9.97 17.50; S140 2.83 9.34 15.92; H141 3.15 9.41 17.22; H142 4.02 8.79 15.57", "the saddle": "O98 1.45 11.28 13.83; O104 4.69 11.52 14.16; Fe112 2.63 11.77 15.17; C113 4.42 15.24 15.30; C114 4.03 14.43 16.53; C115 5.22 13.63 17.07; N116 2.92 13.51 16.22; C117 1.88 13.37 17.06; C118 1.51 14.40 18.08; N119 1.24 12.22 16.88; C120 -0.15 12.00 17.27; C121 -1.07 12.75 16.31; C122 -0.42 10.50 17.20; H123 5.29 15.86 15.51; H124 4.67 14.58 14.47; H125 3.60 15.89 14.99; H126 3.71 15.13 17.31; H127 4.94 13.08 17.97; H128 5.56 12.92 16.31; H129 6.05 14.29 17.31; H130 1.51 15.40 17.65; H131 0.53 14.20 18.50; H132 2.23 14.40 18.90; H133 -0.33 12.34 18.30; H134 -2.12 12.56 16.55; H135 -0.87 12.42 15.29; H136 -0.89 13.83 16.37; H137 -0.21 10.13 16.19; H138 0.21 9.95 17.91; H139 -1.46 10.29 17.43; S140 3.29 9.98 16.85; H141 2.29 10.94 17.21; H142 4.30 10.68 17.39", "the path's end": "O98 1.50 11.49 13.76; O104 4.75 11.41 14.12; Fe112 2.80 11.08 15.09; C113 3.61 14.39 16.02; C114 3.34 13.35 17.09; C115 4.62 12.64 17.51; N116 2.38 12.35 16.62; C117 1.16 12.29 17.10; C118 0.54 13.38 17.93; N119 0.43 11.18 16.88; C120 -1.03 11.07 16.73; C121 -1.54 12.05 15.68; C122 -1.33 9.63 16.33; H123 4.38 15.10 16.35; H124 3.97 13.91 15.10; H125 2.71 14.95 15.76; H126 2.93 13.86 17.98; H127 4.42 11.89 18.28; H128 5.07 12.14 16.64; H129 5.34 13.35 17.90; H130 0.68 14.35 17.45; H131 -0.52 13.20 18.10; H132 1.03 13.41 18.91; H133 -1.50 11.27 17.70; H134 -2.61 11.91 15.52; H135 -1.02 11.88 14.74; H136 -1.37 13.08 15.98; H137 -0.87 9.41 15.36; H138 -0.95 8.93 17.07; H139 -2.40 9.48 16.22; S140 3.06 8.95 15.93; H141 0.96 10.40 16.49; H142 3.97 9.19 16.90"}, "run_times": ["search for the lowest product with the learned potential PET-MAD and D3(BJ), 2 runs (142 to 167 atoms): 954 to 1,051 s each on 16 vCPUs (AMD EPYC).", "first guesses at the step's saddles with the learned potential PET-MAD and D3(BJ), 2 runs (142 to 167 atoms): 616 to 1,432 s each on 16 vCPUs (AMD EPYC, Intel Xeon).", "relaxations with a learned potential, and not DFT, 3 runs (114 to 142 atoms): 26 to 47 s each on one shared H100.", "checks of the proposed structures with the learned potential PET-MAD and D3(BJ), 3 runs (142 to 167 atoms): 472 to 677 s each on 8 vCPUs (AMD EPYC, Intel Xeon).", "r²SCAN+rVV10 relaxation in our DFT code, with the learned potential PET-MAD choosing the steps, 21 runs (112 to 142 atoms): 32 to 2,042 s each on 16 vCPUs (AMD EPYC, Intel Xeon).", "r²SCAN+rVV10 single point in our DFT code, with a search for lower electronic states, 24 runs (112 to 142 atoms): 43 to 623 s each on 16 vCPUs (AMD EPYC, AMD EPYC 9755, Intel Xeon, Intel Xeon 6975P-C, Intel Xeon Platinum 8259CL).", "r²SCAN+rVV10 relaxation of a molecule in our DFT code, with the learned potential PET-MAD choosing the steps (55 atoms): 1,123 s on 16 vCPUs (Intel Xeon).", "r²SCAN+rVV10 single point of a molecule in our DFT code, with a search for lower electronic states (55 atoms): 119 s on 16 vCPUs (AMD EPYC).", "search for the step's paths with the learned potential PET-MAD and D3(BJ) (142 atoms): 6,342 s on 16 vCPUs (Intel Xeon).", "searches for saddles and their ends with a learned potential, and not DFT, 3 runs (142 atoms): 22 to 165 s each on one shared H100.", "turning groups about their bonds, with no energies: 3 s on 4 vCPUs (Intel Xeon).", "r²SCAN+rVV10 relaxation of a molecule in our DFT code, with the learned potential PET-MAD choosing the steps, 3 runs (3 to 28 atoms): 14 to 84 s each on 8 vCPUs (AMD EPYC, Intel Xeon).", "r²SCAN+rVV10 single point of a molecule in our DFT code, with a search for lower electronic states, 3 runs (3 to 28 atoms): 20 to 57 s each on 8 vCPUs (AMD EPYC, Intel Xeon).", "r²SCAN+rVV10 search for saddles and their ends in our DFT code, with the learned potential PET-MAD choosing the steps (142 atoms): 5,406 s on 16 vCPUs (Intel Xeon).", "rev-vdW-DF2 single point in our DFT code, with a search for lower electronic states, 2 runs (114 to 139 atoms): 128 to 173 s each on 16 vCPUs (AMD EPYC 9755, Intel Xeon 6975P-C).", "RPBE single point in our DFT code, with a search for lower electronic states, 2 runs (114 to 139 atoms): 85 to 154 s each on 16 vCPUs (AMD EPYC 9755, Intel Xeon).", "HSE06-D3(BJ) single point in our DFT code, with a search for lower electronic states, 2 runs (114 to 139 atoms): 27 to 31 s each on one H100.", "ωB97M-V single point in our DFT code, with a search for lower electronic states, 2 runs (114 to 139 atoms): 67 to 85 s each on one H100.", "rev-vdW-DF2 single point of a molecule in our DFT code, with a search for lower electronic states, 2 runs (3 to 28 atoms): 12 to 43 s each on 8 vCPUs (AMD EPYC, AMD EPYC 9755).", "RPBE single point of a molecule in our DFT code, with a search for lower electronic states, 2 runs (3 to 28 atoms): 6 to 21 s each on 8 vCPUs (AMD EPYC, AMD EPYC 9755).", "HSE06-D3(BJ) single point of a molecule in our DFT code, with a search for lower electronic states (3 atoms): 11 s on 8 vCPUs (AMD EPYC).", "ωB97M-V single point of a molecule in our DFT code, with a search for lower electronic states (3 atoms): 30 s on 8 vCPUs (AMD EPYC).", "HSE06-D3(BJ) single point of a molecule in our DFT code, with a search for lower electronic states (28 atoms): 15 s on one H100.", "ωB97M-V single point of a molecule in our DFT code, with a search for lower electronic states (28 atoms): 21 s on one H100.", "rev-vdW-DF2 single points on 4 structures in our DFT code, with a search for lower electronic states (142 atoms): 533 s on 16 vCPUs (AMD EPYC 9755).", "RPBE single points on 4 structures in our DFT code, with a search for lower electronic states (142 atoms): 386 s on 16 vCPUs (AMD EPYC).", "HSE06-D3(BJ) single points on 4 structures in our DFT code, with a search for lower electronic states (142 atoms): 105 s on one H100.", "ωB97M-V single points on 4 structures in our DFT code, with a search for lower electronic states (142 atoms): 255 s on one H100.", "r²SCAN+rVV10 force constants by finite differences in our DFT code, 5 runs (114 to 142 atoms): 615 to 4,317 s each on 16 vCPUs (AMD EPYC, AMD EPYC 9755, Intel Xeon 6975P-C, Intel Xeon Platinum 8259CL).", "r²SCAN+rVV10 force constants by finite differences in our DFT code, 2 runs (3 to 28 atoms): 31 to 624 s each on 8 vCPUs (AMD EPYC, AMD EPYC 9755)."]}